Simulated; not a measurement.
{"formula": "Mg6SeS5", "space_group": "C2/m", "property": "point defect", "of": {"defect": "Eu on Mg's site", "site": ["Mg", "8j", 0.245, 0.3293, 0.7475]}, "method": {"name": "r²SCAN supercell at one k-point, searched from several starting structures in PBEsol, corrected for its size, and set against HSE06's band edges", "program": "VASP 6.6.1, with our DFT code for the band edges and the permittivity, and pydefect 0.10.1 for the correction", "known_error": "Levels of a 4f shell weren't checked against measurement, but in r²SCAN Eu's lay 1.1 and 2.9 eV nearer the valence band, in two crystals, than an empirical model of spectra puts them; formation energies were 0.5 eV off for Schottky and Frenkel pairs, nearly all in halides, and a like calculation of neutral oxygen vacancies was 0.8 eV off."}, "notes": ["Aligned by the mean electrostatic potential, HSE06's valence-band top lies 0.41 eV below r²SCAN's, and its conduction-band bottom 0.07 eV below r²SCAN's, whose gap is 3.20 eV with the supercell's settings. Unless it is said below, a deep level stays put while those edges move, so its depth changes by that edge's shift.", "Where Eu has a partly filled d or f shell, its levels are less sure, since r²SCAN misplaces such a shell. Spin–orbit coupling is left out, though it is strong in the f shell of Eu.", "The remaining notes are on the crystal's structure and ground state.", "The gap in r²SCAN is typically 20 to 30% too narrow, by our tests."], "values": {"host_band_gap_eV": 3.54, "stable_charges": [1, 0], "transition_levels": [{"charges": "+1/0", "above_valence_band_eV": 1.43, "below_conduction_band_eV": 2.11}], "formation_energy_with_fermi_level_at_valence_band_top_eV": {"+2": -0.02, "+1": -0.4, "0": 1.02, "-1": 5.11}, "formation_energy_with_fermi_level_in_mid_gap_eV": 1.02, "growth_for_these_energies": {"favours_the_defect": "most", "chemical_potentials_from_elements_at_0_K_eV": {"Eu": -1.72, "Mg": 0.0}, "in_equilibrium_with": ["the phases into which the crystal would decompose, in its place", "solid MgS from the Materials Project", "solid EuSe from the Materials Project"]}, "unpaired_electrons": {"+1": 6, "0": 7}, "capture_of_a_carrier": {"charge_before": 1, "captures": "electron", "zero_phonon_line_eV": 2.11, "relaxation_energy_eV": 0.36, "mean_phonon_energy_meV": 41, "huang_rhys_factor": 8.9, "classical_barrier_to_nonradiative_capture_eV": 2.1, "emission_peak_if_radiative_eV": 1.75, "emission_width_at_300_K_eV": 0.35}}, "structure": {"cell": {"a": 6.43, "b": 11.138, "c": 6.428, "beta": 109.47}, "sites": [["Mg", "4i", 0.2568, 0, 0.7463], ["Mg", "8j", 0.245, 0.3293, 0.7475], ["Se", "2a", 0, 0, 0], ["S", "2d", 0, 0.5, 0.5], ["S", "4g", 0, 0.3336, 0], ["S", "4h", 0, 0.1667, 0.5]], "relaxed_in": "r²SCAN", "starting_structure": "a calculated one from the Alexandria database"}, "ground_state": {"method": "r²SCAN", "program": "our DFT code", "energy_above_hull_meV_per_atom": 9, "magnetic_order": "none"}, "notes_on_the_results": {"notes": ["Charges from +3 to −3 were calculated, in a supercell of 48 atoms whose images lie 9.8 Å apart. There, at one mean-value k-point, away from Γ, VASP relaxed 23 defect structures with PBEsol, and then, with r²SCAN, the best at each charge that the defect held. A relaxation stops, often at its first step in the second functional, once it is predicted to gain under 4 meV more in the first or 8 meV in the second, and that gain is counted. One that runs out of steps may have up to 50 meV left. The size correction (after Kumagai and Oba) uses a static permittivity of 15.3. Of two sites it is on the one that is lowest at a charge of +1, by 0.03 eV in PBEsol. Its other charges were started only there, and on another site its levels may differ.", "At a charge of +1, with six unpaired electrons and 95% of the atoms' spin on one Eu, it has 5 S at 2.72 to 2.76 Å and 1 Se at 2.83 Å, where Mg had 5 S at 2.57 to 2.64 Å and 1 Se at 2.68 Å. At a charge of 0, with seven unpaired electrons and 99% of the atoms' spin on one Eu, it has 5 S at 2.75 to 2.79 Å and 1 Se at 2.85 Å, where Mg had 5 S at 2.57 to 2.64 Å and 1 Se at 2.68 Å.", "These energies put the crystal 9 meV per atom above its competing phases of other formulas, which is within the functional's error, so it is taken as level with them, which narrows the chemical potentials' range or fixes them.", "At a charge of +1 the defect can capture an electron from the conduction-band bottom, which frees 2.11 eV. The atoms then move, by 0.9 amu^½ Å in mass-weighted distance, and give 0.36 eV to phonons, so the emission peaks at 1.75 eV. Of that relaxation, 0.25 eV is the correction for the cell's size, mostly for the ions' polarisation beyond it. The motion and its forces are only those within the cell. By the forces that set off that motion, the phonons' mean energy is 41 meV, and so the Huang–Rhys factor is 8.9. That makes the band 0.29 eV wide at half its height in the cold, and 0.35 eV at 300 K. The two states' parabolas cross 2.1 eV up, which is the classical barrier to capture without light. Any error in HSE06's gap passes into these energies. Stiff modes rule the phonons' mean energy, so the Huang–Rhys factor is a lower bound. This isn't the light of a transition within Eu's own d or f shells, which wasn't calculated. In our tests in GaN, this method's emission peaks were 0.15 to 0.9 eV too low.", "With the Fermi level less than 0.40 eV above the valence-band top its energy is below zero, so it would form until it had pushed the Fermi level back.", "At a charge of +2 and −1, where it isn't stable, the last carriers may be the band's own, which only so small a cell holds near the defect. Each charge's spin was set by Hund's rule. Only the nearest neighbours are listed, so longer bonds may be left out. HSE06 often makes so wide a gap too narrow, by a few tenths of an eV or, in the widest, by over 2 eV, so levels may lie further from one edge or both than is given, and one just inside the true gap may be missed. The edges' error also passes into the formation energies of charged states, and of those with a shallow or localised carrier."]}, "run_times": {"this_property": ["Our DFT code, r²SCAN single point (12 atoms, 36 k-points): 8 s on 4 vCPUs (AMD EPYC).", "Our DFT code, HSE06 single point with band energies (12 atoms, 3×3×3 k-mesh, bands at 3 k-points): 40 s on 16 vCPUs (AMD EPYC).", "Our DFT code, r²SCAN single point with band energies (12 atoms, 100 k-points, bands at 4 k-points): 9 s on 4 vCPUs (AMD EPYC).", "Our DFT code, r²SCAN DFPT Γ-point phonons, permittivity and Born charges with their ground state (12 atoms, 36 k-points, further k-points of its own for the field's response): 37 s on 16 vCPUs (AMD EPYC).", "pydefect, finite-size charge corrections, 26 runs: 1 to 3 s each on 4 vCPUs, summing to 54 s.", "Its runs, timed or not, include those on the perfect crystal, and any on an element, but not those behind its hull of competing phases."]}}